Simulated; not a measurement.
{"formula": "TiCoSb", "space_group": "F-43m", "property": "self-trapping of a carrier as a small polaron", "of": {"carrier": "electron"}, "method": {"name": "r²SCAN supercell at one k-point, searched from several distortions in PBEsol, with the carrier's self-interaction avoided by taking its energy from an orbital of the distorted, neutral cell and its forces from a run with a twentieth of it", "program": "VASP 6.6.1, with our DFT code for the permittivities", "known_error": "In 34 cases in oxides and halides, of which only three were free holes, it agreed with measurement on whether a carrier traps itself."}, "notes": ["The values leave out spin–orbit coupling.", "The remaining notes are on the crystal's structure and ground state.", "The gap in r²SCAN is typically 20 to 30% too narrow, by our tests."], "values": {"trapping_energy_eV": 0.0}, "structure": {"cell": {"a": 5.853}, "sites": [["Ti", "4a", 0, 0, 0], ["Co", "4c", 0.25, 0.25, 0.25], ["Sb", "4b", 0.5, 0.5, 0.5]], "relaxed_in": "r²SCAN", "starting_structure": "a calculated one from the Materials Project"}, "ground_state": {"method": "r²SCAN", "program": "our DFT code", "energy_above_hull_meV_per_atom": 0, "magnetic_order": "none"}, "notes_on_the_results": {"notes": ["The supercell has 48 atoms, and its images lie 10.1 Å apart. In that cell, at one mean-value k-point, away from Γ, VASP relaxed two starting distortions with PBEsol, in which none bound the electron, and then the likeliest of them with r²SCAN. In r²SCAN, at that k-point, the undistorted cell's lowest empty orbital is 66% on Co and 31% on Ti, counting only what lies within spheres about the atoms, which would miss much of it if it is s-like.", "No self-trapped electron was found. From the likeliest starting structure it spread too far to count as localised in both functionals, even when the forces that it exerts on the atoms were artificially increased. So the trapping energy is given as 0. A large polaron, wider than the cell, isn't ruled out.", "A starting distortion around a single atom was calculated for Co and Ti, and for no other element. Co is kept low-spin, though an electron may really make it high-spin."]}, "run_times": {"this_property": ["Our DFT code, r²SCAN single point (3 atoms, 6×6×6 k-mesh): 4 s on 4 vCPUs (Intel Xeon 6975P-C).", "Our DFT code, r²SCAN DFPT Γ-point phonons, permittivity and Born charges with their ground state (3 atoms, 7×7×7 k-mesh, further k-points of its own for the field's response): 8 s on 4 vCPUs (AMD EPYC)."]}}